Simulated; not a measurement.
{"film": "amorphous In–Ga–Zn oxide (In:Ga:Zn = 5:1:6)", "defect": "one added H", "series": "Added H atoms in amorphous In–Ga–Zn oxide (In:Ga:Zn = 5:1:6), from site to site", "method": "Plane-wave PAW DFT in our DFT code, at the one k-point (¼, ¼, ¼) and at the film's own fixed lattice. r²SCAN found the structures, with the middle of a smooth cutoff at 330 eV in the searches and then at 540 eV. HSE06, DD-PBE0 and HISS are single points at those structures, at 510 eV. DD-PBE0 has 1/ε∞ = 0.256 of exact exchange, by the film's calculated ε∞, and HISS is a double range-separated hybrid. An even number of electrons was relaxed without spin, and then tested for a lower magnetic state in r²SCAN, but in the hybrids only at saddles with a narrow gap. \"HSE06, relaxed\" is no single point, but has each structure converged again in HSE06. At each charge DFT relaxed starting structures about the site, and for a full shell that stayed there a learned potential proposed more. The lowest form at the site was taken, which needn't be the lowest in the cell. Where hops were searched, it then settled, step by step, into any lower minimum that it reaches with its electrons kept, either over less than 0.2 eV or, if that minimum is no hop away, by a way no higher than its lowest hop. Values are for the settled form unless they say otherwise. H was searched throughout one sphere, of radius 3.5 Å about an O, so its forms lie at different places. At +1 it's a hydroxyl. At −1 it was searched as H⁻ on metal, and separately as a hydroxyl beside two electrons that metals trap within 4.2 Å of the H, and a level takes the lower of those in each method unless it says otherwise. That second search mostly began by drawing two metals together as the O between them made way. It had no learned potential, hops or settling, so how fast its form arises is unknown, and charge 0 wasn't started from it. A formation energy has the Fermi level at the conduction edge, counts O from ½O₂ and H from ½H₂ at rest, and has Kumagai and Oba's correction for a charge's images. A level (q/q′) is the Fermi level at which those charges tie. Levels are counted from the same method's conduction edge in the perfect cell, with its atoms at rest, so a negative one is in the gap and a positive one in the band. That edge is at Γ, from a 2×2×2 mesh. Electrons that spread over more than a quarter of the atoms are the band's, and give no value. Atoms' shares and charges, lengths and harmonic wavenumbers are r²SCAN's. A free energy adds the ideal gas and three modes for each atom that comes or goes, and no other change in the film's vibrations or edges. To see whether the glass itself had relaxed, each full shell's form was undone, with any missing O put back in the best of up to 25 holes. A form one hop away wasn't, and may include such a gain. It's the end of one of the lowest few hops, and others may end lower. In, Ga and Zn count as bonded to O within 2.65, 2.35 and 2.5 Å, and to H within 2.45, 2.2 and 2.25. A bond to O is broken or made if it passes that by 0.15 Å on both sides. Coordinates are in Å from the O, the vacant site, the H or the middle of two H.", "film's_making": "The film is modelled by 7 cubic, periodic and stoichiometric cells of 162 atoms, with no surface and no hydrogen of their own. A learned potential cooled each from a melt, at 10 K/ps from 1,900 to 700 K, at no pressure. 1 more of this film's cells was dropped for beginning to crystallise. r²SCAN relaxed the cells to zero pressure, though a cube keeps a shear stress of about 1 GPa, and aged them: it put a vacancy (neutral, and +2) or a proton at each O, or a hydride beside each metal atom, relaxed, undid that and relaxed again, and kept any form that was over 0.04 eV lower with no O–O or metal–metal bond. A wider search can still find lower ones. A sputtered or ALD film isn't made so, and its structure may differ.", "known_errors": "At 34 sites r²SCAN's search was repeated with twice the effort and another seed. Of their 60 forms, 49 kept their energy within 0.05 eV. Seven came out lower, by up to 0.4 eV (about 30% of r²SCAN's gap), and four higher, by up to 0.75. Forms in five compositions were relaxed again in cells eight times as large, in r²SCAN at the lower cutoff and with no new search. Some bare vacancies then gave their electrons to the band, and fell by 0.4 to 1.5 eV (30% of r²SCAN's gap or more), so the small cell can hold forms that a film wouldn't. They were all three neutral ones whose filled level lay within 0.3 eV of the conduction edge, three of 13 from there to 0.7, and seven of nine at +1 within 0.6, but none of 13 deeper forms. With electrons kept at the defect, 39 levels moved by 0.05 eV (root mean square; 4% of that gap), and 81 formation energies by 0.06, but 20 others, in which more than five atoms move over 0.5 Å, by 0.18 (15%). At the same structures, 16 r²SCAN levels differed in VASP by 0.04 eV, and 40 formation energies by 0.07 (root mean squares; 3 and 5% of the gap). From each method's conduction edge, 29 levels lay on average 0.57 eV higher in r²SCAN than in the RPA with G₀W₀'s edge, and 0.40 higher in HSE06 (19 and 14% of G₀W₀'s gap). DD-PBE0's and HISS's differed from the RPA's by 2 and 5% of it (root mean squares), though their gaps are 17% wider. Those tests were made before the hydroxyl was searched at −1. With about twice the starts its energy stayed within 0.05 eV at 17 of 24 sites, fell at six, by up to 0.3 eV (about 25% of r²SCAN's gap), and rose at one, by 0.4. A site then also starts from the whole cell's other minima, which lowered about one in eight, by a median of 0.3 eV and up to 1.2. Others may be missed by as much. In cells eight times as large, 20 forms with two electrons trapped beside one H were relaxed again too. Five of the nine whose filled level lay over r²SCAN's conduction edge or within 0.3 eV of it gave them to the band, but none of 11 deeper ones. With their electrons kept, their levels moved by 0.05 eV (root mean square; 3% of r²SCAN's gap). With the hydroxyl, 13 r²SCAN levels differed in VASP by 0.02 eV (2% of the gap), and 11 lay on average 0.57 eV over the RPA's, HSE06's 0.36 over, DD-PBE0's 0.04 under and HISS's 0.06 over (19, 12, 1 and 2% of G₀W₀'s gap). The correction for images puts its whole charge at the H, which by a model of two point charges lowers its level by about 0.02 eV.", "lab_check": "We found no measured thermodynamic level or formation energy of this defect in an amorphous film, so those and their trends with composition are unchecked. r²SCAN and HSE06 make H a shallow donor in crystalline ZnO, In₂O₃ and β-Ga₂O₃, as H or muonium is observed to be, while DD-PBE0 and HISS put its (+1/−1) level 0.3 eV under β-Ga₂O₃'s conduction edge. In dense amorphous InGaZnO₄ each method makes the lowest H⁺ stabler than the lowest H⁻ up to the conduction edge, in all eight cells, and in HSE06 no neutral atom was stable at any of 58 sites, as measured carriers and muons imply. A hydroxyl beside two trapped electrons, which was searched after that check, is stabler than the cell's lowest H⁺ at the edge in one of them in DD-PBE0 and HISS, and in none in r²SCAN or HSE06. With no bar set, H⁻'s filled level there (at the 50 or so sites where it stood out from the valence band) was on average 27% shallower in HSE06 than a measured state that grows with H but may be OH's, and 3 to 6% deeper in HISS and DD-PBE0. Five of hydrogen's harmonic wavenumbers in crystalline ZnO and In₂O₃ were 5.3% from measured ones in r²SCAN (root mean square, with the stretches' anharmonicity taken out), which just misses our bar of 5%. HSE06's gap of amorphous InGaZnO₄ is 21% under measured ones, and DD-PBE0's and HISS's are 8 to 9% over.", "cell": {"atoms": "In30 Ga6 Zn36 O90", "side_Å": 12.75, "film's_density_g/cm³": 6.14}, "site": "cell 4, site 100, an O that was chosen at random, apart from its cell's others", "cell's_gap_eV": {"r²SCAN": 1.13, "HSE06": 2.22, "DD-PBE0": 2.97, "HISS": 3.11, "HSE06, relaxed": 2.28}, "calculated_static_permittivity_in_the_correction": 13.6, "charges": [{"charge": "+1", "starting_structures": "57, of which 8 went to another place or bonding", "hydrogen_is": "a hydroxyl", "hydrogen": [{"nearest_O_Å": 0.971, "next_O_Å": 2.18, "between_those_O_Å": 2.77, "nearest_O's_metals": "Zn at 2.05 Å (4 O), In at 2.10 Å (6 O), In at 2.54 Å (6 O)", "Bader_charge_e": 0.57}], "from_the_chosen_site_Å": 4.19, "film's_change": {"furthest_move": "O by 0.32 Å"}, "atoms_within_3.5_Å_xyz": "H 0.00 0.00 0.00; O -0.14 -0.68 0.68; O -1.74 1.15 -0.65; Zn -1.94 0.22 1.11; O 2.33 0.74 0.46; O 0.58 -0.49 -2.37; Zn 2.24 -0.50 -1.03; In 1.28 -0.40 2.20; In -0.04 -2.36 -1.22; Ga 1.56 2.41 0.10; O -0.04 2.91 0.94; O 1.95 -2.33 -0.51; O -2.14 -2.01 -0.92; In -0.50 1.48 -2.66; O 1.27 2.52 -1.76", "H's_wavenumbers_cm⁻¹": [3641, 830, 774], "formation_energy_eV": {"r²SCAN": -0.89, "HSE06": -0.71, "DD-PBE0": -0.39, "HISS": -0.38, "HSE06, relaxed": -0.68}, "of_which_the_images'_correction_in_r²SCAN_eV": 0.12, "to_add_for_a_free_energy_eV": {"for its H, against 0.05 bar of H₂": {"100 °C": 0.44, "250 °C": 0.56}}}, {"charge": "0", "searched_without": "any start from the hydroxyl beside trapped electrons, which with one electron may be a form too, and the lowest", "starting_structures": "2, of which 1 gave electrons to the conduction band", "hydrogen_is": "H on metal", "hydrogen": [{"nearest_O_Å": 2.26, "its_metals": "Zn at 1.74 Å (4 O)", "Bader_charge_e": -0.19}], "from_the_chosen_site_Å": 3.38, "film's_change": {"furthest_move": "Zn by 0.25 Å"}, "formation_energy_eV": {"r²SCAN": 1.89, "HSE06": 2.22, "DD-PBE0": 2.23, "HISS": 2.38}}, {"charge": "−1", "searched_as": "H⁻ on metal", "starting_structures": "45, of which 5 went to another place or bonding and 12 gave electrons to the conduction band", "hydrogen_is": "H on metal", "hydrogen": [{"nearest_O_Å": 2.562, "its_metals": "In at 1.85 Å (4 O), Zn at 1.91 Å (4 O)", "Bader_charge_e": -0.45}], "from_the_chosen_site_Å": 3.29, "film's_change": {"furthest_move": "In by 0.58 Å", "move_over_0.5_Å": "1 In", "bonds_broken": "1 In–O", "bonds_made": "1 Zn–O"}, "atoms_within_3.5_Å_xyz": "H 0.00 0.00 0.00; In -0.93 0.18 1.59; Zn -0.69 -0.04 -1.78; O -1.31 -1.87 -1.16; O 0.09 1.83 -1.81; O -0.75 -1.91 1.97; O -1.43 2.18 1.33; Zn 1.28 -1.42 2.28; O 1.64 2.49 0.52; O 0.77 0.37 2.96; In -0.28 3.13 -0.15; O -3.02 -0.13 1.12; O 2.92 -0.26 -1.44; In -0.37 -3.24 0.28; O -2.60 0.37 -2.05; O 1.62 -2.79 0.88; Zn -3.07 -1.21 -0.56; O 3.02 -0.51 1.55", "H's_wavenumbers_cm⁻¹": [1405, 766, 686], "highest_filled_Kohn–Sham_level_with_over_8%_on_H,_where_near_or_over_the_valence_edge_eV": {"r²SCAN": -0.7, "HSE06": -1.65, "DD-PBE0": -2.38, "HISS": -2.43, "HSE06, relaxed": -1.74}, "formation_energy_eV": {"r²SCAN": 1.32, "HSE06": 1.18, "DD-PBE0": 0.85, "HISS": 0.85, "HSE06, relaxed": 1.14}, "of_which_the_images'_correction_in_r²SCAN_eV": 0.09, "to_add_for_a_free_energy_eV": {"for its H, against 0.05 bar of H₂": {"100 °C": 0.29, "250 °C": 0.41}}}, {"charge": "−1", "searched_as": "a hydroxyl beside two trapped electrons", "starting_structures": "97, of which 68 gave electrons to the conduction band, 15 went to another place or bonding and 6 trapped their charge elsewhere in the film. The structure given was relaxed from a minimum of another search in this cell", "hydrogen_is": "a hydroxyl", "hydrogen": [{"nearest_O_Å": 0.968, "next_O_Å": 2.09, "between_those_O_Å": 2.83, "nearest_O's_metals": "Ga at 1.97 Å (4 O), Zn at 2.25 Å (3 O), In at 2.42 Å (5 O)", "Bader_charge_e": 0.56}], "trapped_electrons": {"of_the_highest_filled_level": "In with 4 O has 19% (and gains 0.72 e), Zn with 3 O has 13% (and gains 0.29 e), Zn with 4 O has 5% (and gains 0.08 e)", "closest_of_those_metals": "In–Zn at 2.65 Å, against 2.98 in the perfect film"}, "from_the_chosen_site_Å": 3.44, "film's_change": {"furthest_move": "O by 1.57 Å", "move_over_0.5_Å": "2 O", "bonds_broken": "1 Zn–O", "bonds_made": "1 Ga–O"}, "atoms_within_3.5_Å_xyz": "H 0.00 0.00 0.00; O -0.20 0.78 0.53; O 0.52 -0.22 -2.01; Ga 0.18 2.18 -0.80; In 0.81 -2.10 -1.25; O 0.14 -2.50 0.80; Zn 1.57 1.00 1.90; In -2.59 0.57 0.88; O -1.28 1.91 -1.90; O -2.82 -0.56 -0.96; In -1.48 -0.09 -2.71; In 1.94 -1.62 1.83; O 2.70 -1.89 -0.23; O 2.97 1.38 0.74; O -1.14 -2.40 -2.13; O -2.20 -0.74 2.49; O 1.76 2.37 -1.77", "H's_wavenumbers_cm⁻¹": [3695, 772, 666], "trapped_electrons'_Kohn–Sham_level_eV": {"r²SCAN": 0.02, "HSE06": -0.54, "DD-PBE0": -1.23, "HISS": -1.02, "HSE06, relaxed": -0.65}, "formation_energy_eV": {"r²SCAN": 1.31, "HSE06": 1.12, "DD-PBE0": 0.8, "HISS": 0.94, "HSE06, relaxed": 1.08}, "of_which_the_images'_correction_in_r²SCAN_eV": 0.08, "to_add_for_a_free_energy_eV": {"for its H, against 0.05 bar of H₂": {"100 °C": 0.43}}, "relaxed_at_+1,_in_r²SCAN_at_the_lower_cutoff": {"over_the_form_given_at_+1_eV": 0.23, "film's_furthest_atom_from_its_first_place_Å": 0.28}}], "level_(+1/−1)_from_the_conduction_edge_eV": {"r²SCAN": 1.1, "HSE06": 0.91, "DD-PBE0": 0.6, "HISS": 0.62, "HSE06, relaxed": 0.88}, "that_level_with_each_form_at_−1_eV": {"searched as H⁻ on metal": {"r²SCAN": 1.11, "HSE06": 0.95, "DD-PBE0": 0.62, "HISS": 0.62, "HSE06, relaxed": 0.91}, "searched as a hydroxyl beside two trapped electrons": {"r²SCAN": 1.1, "HSE06": 0.91, "DD-PBE0": 0.6, "HISS": 0.66, "HSE06, relaxed": 0.88}}, "stable_charge_at_the_conduction_edge,_before_any_hop": {"r²SCAN": "+1", "HSE06": "+1", "DD-PBE0": "+1", "HISS": "+1", "HSE06, relaxed": "+1"}, "those_methods_agree_on_it": true, "repeats": [{"method": "Exact exchange with RPA correlation in our DFT code, on r²SCAN's orbitals, with a screening cutoff of 200 eV and at the same k-point and structures. The program warns of so coarse a mesh, but in one InGaZnO₄ cell a 2×2×2 one moved a level and two barriers by under 0.01 eV (about 1% of a barrier). The gap and the edge are G₀W₀'s, on r²SCAN, with a 2×2×2 mesh and a screening cutoff of 100 eV, and the images' correction is r²SCAN's.", "cell's_gap_eV": 2.54, "level_(+1/−1)_with_the_first_form_at_−1,_from_the_conduction_edge_eV": 0.54}], "notes": ["At charge +1, it settled outside the places or the bonding that were searched, and the values are for where it went.", "At charge 0, in relaxed HSE06, the electrons lie in the conduction band, so there is no value.", "At charge 0, the program warns of gap_may_close in relaxed HSE06.", "At charge 0, relaxing in HSE06 led to another structure, with a move of 1.5 Å, so that has no value.", "In the second form at −1, in r²SCAN, the highest filled level lies over the conduction edge or within 0.3 eV of it, so in a larger cell the band may take its electrons."], "note_on_the_runs": "A run of rough relaxations has up to four, with the time of all and the steps of the longest.", "run_times": ["rough r²SCAN relaxations of a search, in our DFT code, 32 runs (162 to 163 atoms): 33 to 542 s each on 8 vCPUs (AMD EPYC, Intel Xeon).", "relaxations with a learned potential, and not DFT, 2 runs (163 atoms): 7 s each on one shared H100.", "r²SCAN relaxation and single point, in our DFT code, 4 runs (163 atoms): 144 to 1,009 s each on 8 vCPUs (AMD EPYC, Intel Xeon).", "single points in HSE06, DD-PBE0, HISS, with the search for lower states, in our DFT code, 2 runs (163 atoms): 1,405 to 2,193 s each on 16 vCPUs (AMD EPYC, Intel Xeon).", "HSE06 relaxation and single point, in our DFT code, 2 runs (163 atoms): 637 to 907 s each on 16 vCPUs (AMD EPYC, Intel Xeon).", "r²SCAN force constants by finite differences, in our DFT code, 3 runs (163 atoms): 583 to 1,339 s each on 8 vCPUs (AMD EPYC, Intel Xeon).", "single points in HSE06, DD-PBE0, HISS, with the search for lower states, in our DFT code, 2 runs (163 atoms): 45 to 100 s each on one H100.", "HSE06 relaxation and single point, in our DFT code, 2 runs (163 atoms): 26 to 58 s each on one H100.", "the molecule H₂ in each method, in our DFT code (2 atoms): 73 s on one H200.", "rough r²SCAN relaxations of a search, in our DFT code, 27 runs (162 to 163 atoms): 145 to 2,031 s each on 4 vCPUs (AMD EPYC, Intel Xeon).", "single point with r²SCAN, then GW, in our DFT code (162 atoms): 35 s on one H200.", "single point with r²SCAN, then the RPA, in our DFT code, 2 runs (163 atoms): 88 to 115 s each on one H100.", "rough r²SCAN relaxations of a search, in our DFT code (162 atoms): 12 s on one H200.", "r²SCAN relaxation and single point, in our DFT code (162 atoms): 12 s on one H200.", "single points in HSE06, DD-PBE0, HISS, with the search for lower states, in our DFT code (162 atoms): 39 s on one H200.", "HSE06 relaxation and single point, in our DFT code (162 atoms): 19 s on one H200.", "single points in r²SCAN, HSE06, DD-PBE0, HISS, with the search for lower states, in our DFT code (162 atoms): 144 s on one H200.", "single points in HSE06, with the search for lower states, in our DFT code (162 atoms): 42 s on one H200."]}